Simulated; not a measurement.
{"formula": "CsTlCO3", "space_group": "C2/m", "property": "Bader charges", "method": {"name": "r²SCAN, with Bader's analysis of the density", "program": "our DFT code", "known_error": "In our tests on over 100 crystals, our DFT code's and VASP's mean charges of an element differed by 0.01 e in the median, and by about 0.3 e at most, in perchlorates, where our DFT code's match a calculation with all the electrons."}, "notes": ["Sites are numbered by element in the order of the structure's list, and are given only where an element's atoms differ by 0.05 e or more.", "A Bader charge is not an oxidation state: in a salt it's usually smaller, and in an alloy it also counts how the atoms share the space.", "Our own script averages the atoms' charges, and gives any maximum of the density on a bond between two like atoms of a non-metal or metalloid to those atoms.", "The values leave out spin–orbit coupling.", "The remaining notes are on the crystal's structure and ground state.", "The gap in r²SCAN is typically 20 to 30% too narrow, by our tests."], "values": {"mean_charges_e": {"Cs": 0.89, "Tl": 0.71, "C": 2.31, "O": -1.3}, "charges_of_unlike_sites_e": {"O1": -1.34, "O2": -1.28}, "mean_basin_volumes_Å3": {"Cs": 37.5, "Tl": 35.6, "C": 3.7, "O": 16.5}}, "structure": {"cell": {"a": 13.872, "b": 5.341, "c": 8.811, "beta": 127.58}, "sites": [["Cs", "4i", 0.0854, 0, 0.2826], ["Tl", "4i", 0.3343, 0, 0.2261], ["C", "4i", 0.3285, 0, 0.8774], ["O", "4i", 0.2912, 0, 0.7055], ["O", "8j", 0.1524, 0.2914, 0.031]], "relaxed_in": "r²SCAN", "starting_structure": "a calculated one, made by putting other elements into a structure from the Materials Project or the Crystallography Open Database and relaxing it with the learned potential PET-OMat"}, "ground_state": {"method": "r²SCAN", "program": "our DFT code", "energy_above_hull_meV_per_atom": 0, "magnetic_order": "none"}, "notes_on_the_results": {"notes": ["The basins leave out 2% of the cell, where the density is under 0.001 electrons per bohr³."]}, "run_times": {"this_property": ["Our DFT code, r²SCAN single point with Bader charges (12 atoms, 180 k-points): 40 s on 4 vCPUs (Intel Xeon)."]}}